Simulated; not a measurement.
{"film": "amorphous In–Ga oxide (In:Ga = 3:1)", "defect": "an oxygen vacancy", "series": "Oxygen vacancies in amorphous In–Ga oxide (In:Ga = 3:1), from site to site", "method": "Plane-wave PAW DFT in our DFT code, at the one k-point (¼, ¼, ¼) and at the film's own fixed lattice. r²SCAN found the structures, with the middle of a smooth cutoff at 330 eV in the searches and then at 540 eV. HSE06, DD-PBE0 and HISS are single points at those structures, at 510 eV. DD-PBE0 has 1/ε∞ = 0.255 of exact exchange, by the film's calculated ε∞, and HISS is a double range-separated hybrid. An even number of electrons was relaxed without spin, and then tested for a lower magnetic state in r²SCAN, but in the hybrids only at saddles with a narrow gap. \"HSE06, relaxed\" is no single point, but has each structure converged again in HSE06. At each charge DFT relaxed starting structures about the site, and for a full shell that stayed there a learned potential proposed more. The lowest form at the site was taken, which needn't be the lowest in the cell. Where hops were searched, it then settled, step by step, into any lower minimum that it reaches with its electrons kept, either over less than 0.2 eV or, if that minimum is no hop away, by a way no higher than its lowest hop. Values are for the settled form unless they say otherwise. A vacancy lies at that O site of the perfect film which is left over when all O are matched to those by the least movement, so it can move while trapped electrons stay on some of the same metals. An ionised one often settles at another site, and its main level then includes that move. Annealing, which wasn't done, would let an ionised one find lower sites and the glass close up further about it, and so raise its levels. A formation energy has the Fermi level at the conduction edge, counts O from ½O₂ and H from ½H₂ at rest, and has Kumagai and Oba's correction for a charge's images. A level (q/q′) is the Fermi level at which those charges tie. Levels are counted from the same method's conduction edge in the perfect cell, with its atoms at rest, so a negative one is in the gap and a positive one in the band. That edge is at Γ, from a 2×2×2 mesh. Electrons that spread over more than a quarter of the atoms are the band's, and give no value. Atoms' shares and charges, lengths and harmonic wavenumbers are r²SCAN's. A free energy adds the ideal gas and three modes for each atom that comes or goes, and no other change in the film's vibrations or edges. To see whether the glass itself had relaxed, each full shell's form was undone, with any missing O put back in the best of up to 25 holes. A form one hop away wasn't, and may include such a gain. It's the end of one of the lowest few hops, and others may end lower. In, Ga and Zn count as bonded to O within 2.65, 2.35 and 2.5 Å, and to H within 2.45, 2.2 and 2.25. A bond to O is broken or made if it passes that by 0.15 Å on both sides. Coordinates are in Å from the O, the vacant site, the H or the middle of two H.", "film's_making": "The film is modelled by 8 cubic, periodic and stoichiometric cells of 180 atoms, with no surface and no hydrogen of their own. A learned potential cooled each from a melt, at 10 K/ps from 1,900 to 700 K, at no pressure. r²SCAN relaxed the cells to zero pressure, though a cube keeps a shear stress of about 1 GPa, and aged them: it put a vacancy (neutral, and +2) or a proton at each O, or a hydride beside each metal atom, relaxed, undid that and relaxed again, and kept any form that was over 0.04 eV lower with no O–O or metal–metal bond. A wider search can still find lower ones. A sputtered or ALD film isn't made so, and its structure may differ.", "known_errors": "At 34 sites r²SCAN's search was repeated with twice the effort and another seed. Of their 60 forms, 49 kept their energy within 0.05 eV. Seven came out lower, by up to 0.4 eV (about 30% of r²SCAN's gap), and four higher, by up to 0.75. Forms in five compositions were relaxed again in cells eight times as large, in r²SCAN at the lower cutoff and with no new search. Some bare vacancies then gave their electrons to the band, and fell by 0.4 to 1.5 eV (30% of r²SCAN's gap or more), so the small cell can hold forms that a film wouldn't. They were all three neutral ones whose filled level lay within 0.3 eV of the conduction edge, three of 13 from there to 0.7, and seven of nine at +1 within 0.6, but none of 13 deeper forms. With electrons kept at the defect, 39 levels moved by 0.05 eV (root mean square; 4% of that gap), and 81 formation energies by 0.06, but 20 others, in which more than five atoms move over 0.5 Å, by 0.18 (15%). At the same structures, 16 r²SCAN levels differed in VASP by 0.04 eV, and 40 formation energies by 0.07 (root mean squares; 3 and 5% of the gap). From each method's conduction edge, 29 levels lay on average 0.57 eV higher in r²SCAN than in the RPA with G₀W₀'s edge, and 0.40 higher in HSE06 (19 and 14% of G₀W₀'s gap). DD-PBE0's and HISS's differed from the RPA's by 2 and 5% of it (root mean squares), though their gaps are 17% wider. Where the ionised vacancy barely stays at its site, how far it settles depends on the search. ", "lab_check": "We found no measured thermodynamic level or formation energy of this defect in an amorphous film, so those and their trends with composition are unchecked. In crystalline ZnO, each method makes the vacancy deep, with no stable +1 charge, as is observed. Its filled level's depth there was 32% (1.0 eV) less than its absorption peak's energy in HSE06, which misses our bar of 0.8 eV, and 9 to 11% less in DD-PBE0 and HISS. With no bar set, 53 neutral vacancies' filled levels in amorphous InGaZnO₄ were compared with the mean optical depths of states in two sorts of transistor, which were put down to vacancies only by comparison with DFT. On average HSE06's were 17 and 31% too shallow, DD-PBE0's 36 and 13% too deep, and HISS's within 15%. HSE06's gap of amorphous InGaZnO₄ is 21% under measured ones, and DD-PBE0's and HISS's are 8 to 9% over.", "cell": {"atoms": "In54 Ga18 O108", "side_Å": 13.25, "film's_density_g/cm³": 6.51}, "site": "cell 8, site 91 (In3Ga), an O that was chosen at random, apart from its cell's others", "that_O_in_the_perfect_film": {"its_metals_(and_how_many_O_each_has)": "Ga at 1.93 Å (5 O), In at 2.14 Å (5 O), In at 2.16 Å (6 O), In at 2.27 Å (6 O)", "Bader_charge_e": -1.28, "electron's_potential_energy_over_the_mean_at_O_eV": -0.4, "atoms_within_3.5_Å_xyz": "O 0.00 0.00 0.00; Ga 0.76 -1.49 0.96; In 1.63 1.38 0.06; In -0.37 -0.70 -2.01; In -1.66 1.12 1.05; O 0.03 -2.59 -0.64; O 0.13 2.25 1.44; O 1.47 0.29 -2.36; O 0.74 -0.54 2.67; O -2.81 -0.51 0.07; O 2.57 -1.37 0.37; O -1.37 1.01 -2.92; O -2.09 -0.38 2.67"}, "cell's_gap_eV": {"r²SCAN": 1.32, "HSE06": 2.29, "DD-PBE0": 3.03, "HISS": 3.22, "HSE06, relaxed": 2.32}, "calculated_static_permittivity_in_the_correction": 15.0, "charges": [{"charge": "+2", "starting_structures": "20, of which 20 went to another place or bonding", "has_settled_at_another_O_site": {"its_metals_(and_how_many_O_each_has)": "Ga at 1.99 Å (6 O), Ga at 2.04 Å (5 O), In at 2.14 Å (6 O), In at 2.14 Å (6 O)", "Bader_charge_e": -1.3, "electron's_potential_energy_over_the_mean_at_O_eV": 0.27}, "from_the_chosen_site_Å": 4.0, "film's_change": {"furthest_move": "O by 2.71 Å", "move_over_0.5_Å": "2 O", "bonds_broken": "3 In–O and 2 Ga–O", "bonds_made": "4 In–O"}, "atoms_within_3.5_Å_xyz": "Ga -1.82 -0.45 -1.20; O -0.10 -1.03 -1.98; Ga -0.36 -1.88 1.26; O -0.24 -0.36 2.28; In -0.78 1.62 1.49; In 1.85 -0.67 -1.29; O -2.29 0.56 0.37; O 1.07 -2.34 0.16; O 1.08 2.24 0.75; O -1.64 -2.06 -0.13; O 2.90 1.02 -0.88; O -2.10 1.29 -2.06; O 0.63 2.33 -2.24", "formation_energy_eV": {"r²SCAN": 1.91, "HSE06": 2.03, "DD-PBE0": 2.69, "HISS": 3.03, "HSE06, relaxed": 2.04}, "of_which_the_images'_correction_in_r²SCAN_eV": 0.35, "a_lower_form_one_hop_away": {"hop": "the vacancy moves", "barrier_in_r²SCAN_eV": 1.01, "formation_energy_eV": {"r²SCAN": 1.36, "HSE06": 1.44, "DD-PBE0": 2.1, "HISS": 2.4, "HSE06, relaxed": 1.5}}, "to_add_for_a_free_energy_eV": {"for its O, against 0.2 bar of O₂": {"100 °C": -0.4}}}, {"charge": "+1", "starting_structures": "1, of which 1 gave electrons to the conduction band", "no_form": "r²SCAN found none here, and the hybrids weren't tried."}, {"charge": "0", "starting_structures": "59, of which 54 gave electrons to the conduction band and 5 went to another place or bonding", "no_form": "r²SCAN found none here, and the hybrids weren't tried."}], "level_(+2/0)_from_the_conduction_edge_eV": "None was found: in r²SCAN no starting structure held further electrons at the defect while that stayed at its site, so there it's a shallow donor.", "note_on_the_runs": "A run of rough relaxations has up to four, with the time of all and the steps of the longest.", "run_times": ["rough r²SCAN relaxations of a search, in our DFT code, 14 runs (179 to 180 atoms): 46 to 428 s each on 8 vCPUs (AMD EPYC, Intel Xeon).", "rough r²SCAN relaxations of a search, in our DFT code, 12 runs (179 to 180 atoms): 130 to 3,132 s each on 4 vCPUs (AMD EPYC, Intel Xeon).", "r²SCAN relaxation and single point, in our DFT code, 2 runs (179 to 180 atoms): 201 to 222 s each on 8 vCPUs (AMD EPYC).", "single points in HSE06, DD-PBE0, HISS, with the search for lower states, in our DFT code, 2 runs (179 to 180 atoms): 45 to 55 s each on one H100.", "HSE06 relaxation and single point, in our DFT code, 2 runs (179 to 180 atoms): 25 to 27 s each on one H100.", "the molecule O₂ in each method, in our DFT code (2 atoms): 43 s on one H200.", "r²SCAN force constants by finite differences, in our DFT code (180 atoms): 424 s on 8 vCPUs (Intel Xeon).", "single points in r²SCAN, HSE06, DD-PBE0, HISS, with the search for lower states, in our DFT code (180 atoms): 147 s on one H100.", "single points in HSE06, with the search for lower states, in our DFT code (180 atoms): 44 s on one H100."]}